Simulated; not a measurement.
{"formula": "SnS2", "space_group": "P-3m1", "property": "the elastic constants, and the bulk, shear and Young's moduli", "method": {"name": "small strains, starting from the crystal as relaxed in PBE", "program": "our DFT code", "run_in": "PBE", "as_run": ["Our DFT code strained the relaxed crystal, in PBE."], "by_quantity": ["elastic constant C₁₁, elastic constant C₁₂, elastic constant C₁₃, elastic constant C₃₃, elastic constant C₄₄, elastic constant C₆₆: PBE; from a calculation that gave no moduli"], "in_general": "The cell is strained slightly along each independent direction, its atoms are relaxed, and the elastic constants are read from the stresses, in the ground state's own method and magnetic order. The moduli are Hill's means for a dense polycrystal at 0 K. They say how a perfect crystal gives at first, and nothing of when it yields or breaks. Our DFT code, VASP or ABINIT gives the forces and stresses, and our own scripts fit the constants to them. Outside our DFT code they also relax the atoms, and they correct VASP's stress for its cutoff."}, "notes": ["Our DFT code strained the relaxed crystal, in PBE."], "caution": "Some of these results are doubtful; see the notes after them.", "structure": {"cell": {"a": 3.702, "c": 6.987}, "sites": [["Sn", "1a", 0, 0, 0], ["S", "2d", "1/3", "2/3", 0.2116]], "relaxed_in": "PBE", "starting_structure": "a measured one from the Crystallography Open Database"}, "values": {"bulk_modulus_in_GPa": null, "shear_modulus_in_GPa": null, "Young's_modulus_in_GPa": null}, "notes_on_the_results": {"notes": ["Elastic constants in GPa (atoms relaxed under strains of about 1%, x along a and y in the plane of a and b): C₁₁ = 99.1, C₁₂ = 24.3, C₁₃ = 0.8, C₃₃ = 1.9, C₄₄ = 0.4, C₁₄ = 0.0.", "Hill's mean would give a bulk modulus of 14.9 GPa and a shear modulus of 10.1 GPa. Those may be far off, and don't count as results, since the strain ε₄ costs too little to tell whether the crystal is mechanically stable."], "on_the_method": {"caveats": ["Its layers, chains or molecules are all but unbound in this functional, so its volume probably depends on where the relaxation stopped."]}}, "run_times": {"this_calculation": ["Our DFT code, PBE relaxation in a fixed cell for the elastic constants, 5 runs (3 atoms, 243 k-points): from 1 s (1 step) to 18 s (4 steps) on 4 vCPUs (AMD EPYC), summing to 55 s."]}}